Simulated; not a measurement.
{"formula": "FrZn2HP2O8", "space_group": "Cmce", "property": "electric field gradients and quadrupole couplings", "method": {"name": "r²SCAN", "program": "dft", "known_error": "In our tests on 74 crystals, 83 quadrupole couplings of various elements lay typically 10% from the measured ones, and within 25% four times in five, though small ones can be far off."}, "notes": ["The gradients are for atoms at rest. Vzz is the tensor's principal value of largest size. A coupling is the size of eQVzz/h, for the isotope's tabulated quadrupole moment Q (Stone, IAEA, INDC(NDS)-0833, 2021). A site's number counts its element's sites in the structure's order.", "We haven't compared a gradient at Fr with measurement, so the known error doesn't cover it.", "Our tests had no ²H. Where water or a CH₃, NH₃ or NH₄ group turns, a measured coupling is an average, and can be far smaller.", "The values leave out spin–orbit coupling.", "The remaining notes are on the crystal's structure and ground state.", "Nearly all the compounds of Fr from which the hull is built are copies of like elements' compounds, so a missing competing phase is likelier than usual.", "The gap in r²SCAN is typically 20 to 30% too narrow, by our tests."], "caution": "Some of these results are doubtful; see the notes after them.", "values": {"sites": {"Fr": {"Vzz_1e21_V_per_m2": -7.6, "asymmetry": 0.86}, "Zn": {"Vzz_1e21_V_per_m2": -1.63, "asymmetry": 0.07, "Vzz_axis": "at 39° to its shortest bond (to O)", "isotope": "67Zn", "quadrupole_coupling_size_MHz": 4.8, "highest_NQR_line_MHz": 1.44}, "H": {"Vzz_1e21_V_per_m2": 0.43, "asymmetry": 0.55, "isotope": "2H", "quadrupole_coupling_size_MHz": 0.029, "highest_NQR_line_MHz": 0.026}, "P": {"Vzz_1e21_V_per_m2": 2.02, "asymmetry": 0.06}, "O1": {"Vzz_1e21_V_per_m2": 9.22, "asymmetry": 0.58, "isotope": "17O", "quadrupole_coupling_size_MHz": 5.71, "highest_NQR_line_MHz": 1.62}, "O2": {"Vzz_1e21_V_per_m2": 8.46, "asymmetry": 0.99, "isotope": "17O", "quadrupole_coupling_size_MHz": 5.24, "highest_NQR_line_MHz": 1.39}, "O3": {"Vzz_1e21_V_per_m2": 9.31, "asymmetry": 0.29, "isotope": "17O", "quadrupole_coupling_size_MHz": 5.77, "highest_NQR_line_MHz": 1.7}}}, "structure": {"cell": {"a": 6.625, "b": 16.004, "c": 7.85}, "sites": [["Fr", "4a", 0, 0, 0], ["Zn", "8e", 0.25, 0.2338, 0.25], ["H", "4b", 0.5, 0, 0], ["P", "8f", 0, 0.1437, 0.5393], ["O", "8f", 0, 0.0535, 0.6073], ["O", "8f", 0, 0.2031, 0.6998], ["O", "16g", 0.193, 0.1601, 0.4384]], "relaxed_in": "r²SCAN", "starting_structure": "a guess, made by putting other elements into another crystal's structure, with its cell estimated from like compounds, by learned potentials and a fit to DFT's volumes"}, "ground_state": {"method": "r²SCAN", "program": "dft", "energy_above_hull_meV_per_atom": 0, "magnetic_order": "none"}, "notes_on_the_results": {"notes": ["Among the atoms of Zn, Vzz lies along 2 different directions.", "Where the asymmetry is near 1, Vzz's sign and axis say little."]}, "run_times": {"this_property": ["r²SCAN single point with electric field gradients (28 atoms, 96 k-points): 17 s on 16 vCPUs (Intel Xeon)."]}}